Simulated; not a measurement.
{"formula": "SrAuSi", "space_group": "P2_13", "property": "Bader charges", "method": {"name": "r²SCAN, with Bader's analysis of the density", "program": "our DFT code", "known_error": "In our tests on over 100 crystals, our DFT code's and VASP's mean charges of an element differed by 0.01 e in the median, and by about 0.3 e at most, in perchlorates, where our DFT code's match a calculation with all the electrons."}, "notes": ["A Bader charge is not an oxidation state: in a salt it's usually smaller, and in an alloy it also counts how the atoms share the space.", "Our own script averages the atoms' charges, and gives any maximum of the density on a bond between two like atoms of a non-metal or metalloid to those atoms.", "Electrons between the atoms, as in an electride, count as an atom's unless the density has a maximum there.", "The values leave out spin–orbit coupling."], "caution": "The crystal's structure or ground state is in some doubt; see the notes after the results.", "values": {"mean_charges_e": {"Sr": 1.4, "Au": -1.48, "Si": 0.09}, "mean_basin_volumes_Å3": {"Sr": 20.1, "Au": 32.0, "Si": 21.0}}, "structure": {"cell": {"a": 6.638}, "sites": [["Sr", "4a", 0.1086, 0.1086, 0.1086], ["Au", "4a", 0.4088, 0.4088, 0.4088], ["Si", "4a", 0.8206, 0.8206, 0.8206]], "relaxed_in": "r²SCAN", "starting_structure": "a calculated one from the Alexandria database"}, "ground_state": {"method": "r²SCAN", "program": "our DFT code", "energy_above_hull_meV_per_atom": 43, "magnetic_order": "none"}, "notes_on_the_results": {"notes": ["The remaining notes are on the crystal's structure and ground state.", "Another structure of this formula, one built by analogy with a form of BaAuSi, in space group P-6m2, lies 23 meV per atom below the crystal."]}, "run_times": {"this_property": ["Our DFT code, r²SCAN single point with Bader charges (12 atoms, 432 k-points): 66 s on 4 vCPUs (Intel Xeon)."]}}